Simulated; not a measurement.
{"formula": "MgTiO3", "space_group": "R-3", "property": "relaxed structure and ground state", "method": {"name": "r²SCAN", "program": "ABINIT 10.8.3", "in_general": "The crystal is relaxed with density functional theory in ABINIT, a plane-wave PAW code, using r²SCAN, a meta-GGA functional, with spin. DFT starts from a learned potential's guess (PET-MAD or PET-OMat) where that lies near the starting structure, and from the starting structure too where the guess goes far. A few collinear magnetic orders are tried wherever a moment survives, and the relaxation keeps the starting symmetry unless such an order lowers it. All this is at 0 K, for perfectly ordered crystals, without zero-point energy, spin–orbit coupling, a Hubbard U or long-range dispersion forces. ABINIT's PAW files are the JTH set, which was made with PBE.", "caveats": ["With this program's PAW files, the formation energies of some oxides, nitrides and fluorides lay 0.04 to 0.07 eV per atom from another program's in tests."]}, "structure": {"cell": {"a": 5.062, "c": 13.903}, "sites": [["Mg", "6c", 0, 0, 0.1454], ["Ti", "6c", 0, 0, 0.3561], ["O", "18f", 0.0176, 0.3718, 0.92]], "relaxed_in": "r²SCAN", "starting_structure": "a measured one from the Crystallography Open Database", "before_relaxation": {"space_group": "R-3", "cell": {"a": 5.054, "c": 13.898}, "sites": [["Mg", "6c", 0, 0, 0.1444], ["Ti", "6c", 0, 0, 0.355], ["O", "18f", 0.0174, 0.3726, 0.9203]]}}, "values": {"volume_Å3_per_atom": 10.28, "density_g_per_cm3": 3.88, "formation_energy_eV_per_atom": -3.229, "band_gap_eV": 4.04, "least_direct_gap_eV": 4.06, "magnetic_order": "none"}, "measured": ["Measured at an unlisted temperature: a = 5.054 Å and c = 13.898 Å (Yamanaka, American Mineralogist, 2005; COD 9003758). The relaxed volume is 0.3% larger. In the measured cell, the relaxed fractional coordinates put every atom within 0.02 Å of its measured place."], "notes_on_the_results": {"notes": ["Relaxed MgTiO₃: space group R-3, 10 atoms in the primitive cell, 10.28 Å³ per atom, 3.88 g/cm³", "Neighbours: Mg has 6 O (3 at 2.05 and 3 at 2.16 Å) [MgO₆ octahedron, angles 77 to 102°]. Ti has 6 O (3 at 1.87 and 3 at 2.11 Å) [TiO₆ octahedron, uneven bonds, angles 79 to 103°]. O has 2 Ti at 1.87 and 2.11 Å and 2 Mg at 2.05 and 2.16 Å. The shortest Mg–Ti distance is 2.93 Å, Mg–Mg 2.98 Å and Ti–Ti 2.99 Å.", "Formation energy: −3.229 eV per atom, from hcp Mg (space group P6_3/mmc), ω-Ti (space group P6/mmm, lower in r²SCAN than its usual form) and O₂ molecules.", "Magnetism: no moments survive from a start with parallel spins.", "Band gap (r²SCAN): 4.04 eV, indirect, from a point near k = (0.43, −0.41, 0.34) to a point near k = (0.17, 0.33, 0.46). At their nearest, the two edges' k-points lie 0.24 Å⁻¹ apart. The least direct gap is 4.06 eV, at a point near k = (0.02, 0.43, 0.33). Here k is in the reciprocal axes of the conventional cell."]}, "run_times": {"this_calculation": ["ABINIT, r²SCAN single point, 2 runs (10 atoms): 2.1 min (4×4×4 k-mesh, spin-polarised, light settings) and 2.5 min (6×6×6 k-mesh) on 16 vCPUs (AMD EPYC).", "The learned potential PET-OMat, finite-difference Hessian to precondition DFT's relaxation (10 atoms): 6 s on 4 vCPUs (AMD EPYC).", "ABINIT, r²SCAN relaxation (10 atoms, 4×4×4 k-mesh, 2 steps): 2.0 min on 16 vCPUs (AMD EPYC).", "ABINIT, r²SCAN single point with band energies (10 atoms, 98 k-points, bands at 173 k-points): 2.6 min on 16 vCPUs (AMD EPYC).", "Together these used 2.5 vCPU-hours."]}}